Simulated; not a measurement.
{"formula": "LaPdSn2", "space_group": "Cmcm", "property": "surface energy and work function", "of": {"face": "(1 3 1)", "termination": "Pd, with Sn at 0.45 Å beneath it as cut"}, "method": {"name": "r²SCAN on a slab", "program": "dft", "known_error": "In our r²SCAN tests, work functions were 0.2 eV too low on average and up to 0.7 (37 faces of 16 crystals), and five elements' mean surface energies within 21% of measurement; compounds' are untested."}, "notes": ["The surface stress is rough: in our test on one face of a metal, it went from 0.8 to 1.9 N/m with the mesh and the thickness.", "The slab is bare and stoichiometric. A learned potential (PET-OMat) chose its cut and starting positions, from which r²SCAN relaxed it, with its middle held. A reconstruction may have been missed, and no other thickness was tried.", "The values leave out spin–orbit coupling."], "values": {"surface_energy_J_per_m2": 0.77, "work_function_eV": 3.86, "tensile_surface_stress_averaged_over_directions_N_per_m": 0.9, "outer_atoms_move_out_from_slab_middle_A": {"Pd": -0.65}}, "structure": {"cell": {"a": 4.55, "b": 19.174, "c": 4.653}, "sites": [["La", "4c", 0, 0.1086, 0.25], ["Pd", "4c", 0, 0.3229, 0.25], ["Sn", "4c", 0, 0.4583, 0.25], ["Sn", "4c", 0, 0.7484, 0.25]], "relaxed_in": "r²SCAN", "starting_structure": "a calculated one from the Materials Project", "slab": {"atoms": 32, "thickness_A": 11.6, "surface_cell": {"a": 6.51, "b": 10.9, "gamma": 99.2}}}, "ground_state": {"method": "r²SCAN", "program": "dft", "energy_above_hull_meV_per_atom": 0, "magnetic_order": "none"}, "notes_on_the_results": {"notes": ["The cut breaks 14.3 La–Sn (3.50 to 3.67 Å), 5.7 La–Pd (3.51 Å), 5.7 Pd–Sn (2.69 to 2.70 Å) and 4.3 Sn–Sn (2.82 to 3.25 Å) bonds per nm², for the two new faces together."]}, "run_times": {"this_property": ["The learned potential PET-OMat, first guess at the structure, which DFT may not use (8 atoms): 9 s on 4 vCPUs (AMD EPYC).", "The learned potential PET-OMat, screening and relaxations of candidate slabs, 3 runs (at most 112 atoms): from 36 s (1 face) to 4.3 min (14 faces) on 16 vCPUs (AMD EPYC), summing to 5.5 min.", "r²SCAN relaxation in a fixed cell, 3 runs (cell with vacuum): from 25 s (16 atoms, 64 k-points, 4 steps) to 85 s (32 atoms, 24 k-points, 5 steps) on 16 vCPUs (AMD EPYC), summing to 2.7 min.", "r²SCAN single point, 6 runs: from 19 s (8 atoms, 1,008 k-points) to 71 s (32 atoms, 45 k-points, cell with vacuum) on 16 vCPUs (AMD EPYC), summing to 3.8 min.", "Together these used 3.2 vCPU-hours.", "These runs were for 3 cuts of its faces together."]}}